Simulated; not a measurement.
{"formula": "Ag2GeF6", "space_group": "P2_1/c", "property": "effective masses", "method": {"name": "r²SCAN without spin–orbit coupling or phonons, as the bare bands' conductivity masses, averaged over each edge's carriers at 300 K", "program": "The DFT code and BoltzTraP2 26.3.1", "known_error": "We have no test on bands as narrow as its holes', whose masses depend strongly on the functional, and whose real carriers often hop as small polarons, while in our tests the electrons' masses of 12 semiconductors were 8% off HSE06's."}, "notes": ["A carrier's mass is the harmonic mean over directions.", "The distance to the next band is the least at one k-point, among the states within 0.1 eV of the edge.", "A density-of-states mass gives the effective density of states at 300 K, and can lie under the conductivity mass where a band isn't parabolic.", "Coordinates of k are in the reciprocal axes of the conventional cell.", "The remaining notes are on the crystal's structure and ground state.", "The crystal lies 6 meV per atom above another structure of this formula, one from Alexandria in space group P2_1/c too but with its atoms arranged differently.", "r²SCAN puts Cu's and Ag's filled d levels too high, so such a compound's gap is typically 1 to 2 eV too narrow, and can close."], "values": {"electron_mass_mₑ": 0.54, "electron_masses_by_direction_mₑ": {"at 8° from a": 0.52, "along b": 0.54, "at 8° from the normal to the ab plane": 0.55}, "electron_density_of_states_mass_mₑ": 0.53, "effective_density_of_conduction_states_at_300_K_per_cm3": 9.7e+18, "conduction_bottom_at": "Γ", "distance_to_the_next_conduction_band_eV": 2.45, "hole_mass_mₑ": 27, "hole_masses_by_direction_mₑ": {"at 3° from c": 19, "along b": 26, "at 3° from the normal to the bc plane": 49}, "hole_density_of_states_mass_mₑ": 17, "effective_density_of_valence_states_at_300_K_per_cm3": 1.8e+21, "valence_top_at": "zone-boundary point k = (0.5, 0, 0)", "distance_to_the_next_valence_band_eV": 0.0}, "structure": {"cell": {"a": 5.76, "b": 5.705, "c": 9.539, "beta": 125.2}, "sites": [["Ag", "4e", 0.2754, 0.0441, 0.761], ["Ge", "2a", 0, 0, 0], ["F", "4e", 0.1223, 0.0342, 0.2206], ["F", "4e", 0.2257, 0.7463, 0.0575], ["F", "4e", 0.2872, 0.1852, 0.0399]], "relaxed_in": "r²SCAN", "starting_structure": "a calculated one from the Alexandria database"}, "ground_state": {"method": "r²SCAN", "program": "dft", "energy_above_hull_meV_per_atom": 6, "magnetic_order": "none"}, "run_times": {"this_property": ["r²SCAN single point with band energies, 5 runs (18 atoms, 36 k-points): from 8 s (bands at 63 k-points) to 21 s (bands at 320 k-points) on 16 vCPUs (AMD EPYC), summing to 70 s.", "r²SCAN single point with band energies (18 atoms, 36 k-points, bands at 1 k-point): 8 s on 4 vCPUs (AMD EPYC).", "BoltzTraP2, band interpolation and Boltzmann transport (18 atoms, 16 bands, 341 irreducible k-points): 7 s on 4 vCPUs (Intel Xeon).", "Together these used 20 vCPU-minutes."]}}